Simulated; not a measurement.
{"series": "On α-AlF₃(01-12) at its sixfold site, one Al atom takes one OiPr after another", "what_changes": "their number", "about": "These values are gathered from the members' own records, and the series may have further members that aren't given here. A pair of members is compared in the methods that have both. The methods disagree on it if two put it in opposite orders, each by more than any stated margin, and it's otherwise too close to tell if one is within that margin. Signs are counted likewise. A percentage is null where the mean size is within the margin. Agreement between methods doesn't show that they're right.", "quantities": [{"quantity": "the energy to take up the last ligand from its acid, in eV", "methods_and_checks": ["A model of a step in thermal atomic layer etching. Materials and reagents are varied systematically, so this pair needn't be a known or workable etch. Each value is the energy of its equation's right side less the left, so a large positive one is a very unfavourable step. What isn't in square brackets is a gas. Each gas is the one written molecule, though some would condense or form dimers, as those of Al and Ga do strongly. Plane-wave PAW DFT, with no zero-point terms. Learned potentials proposed the structures, r²SCAN+rVV10 converged them, and any other method is a single point on those. RPBE has no dispersion term, so can put a state that dispersion binds, as it does a large adsorbed molecule, far too high. This sort missed our check against the temperatures at which chlorosilanes and TiCl₄ begin to etch fluoride powders, which tests only an order. Over 17 cases, the energy of an atom's whole removal from one flat face in r²SCAN+rVV10 put 28 of 38 like pairs (74%) in the measured order, where the mark was 75% and chance gives 50%. Those cases rest on seven slabs, and no other ligand or sort of surface was tested. With two or more ligands on the atom, one search alone can miss a far lower form. "], "members": [{"member": "1", "note": "[surface] + iPrOH → [Al with 1 OiPr] + HF. OiPr is isopropoxide.", "r²SCAN+rVV10": -0.09, "HSE06-D3(BJ)": -0.05, "rev-vdW-DF2": -0.03, "RPBE": 0.77, "ωB97M-V": -0.15}, {"member": "2", "note": "[Al with 1 OiPr] + iPrOH → [Al with 2 OiPr] + HF. OiPr is isopropoxide. By a learned potential, the surface with 2 OiPr on its Al atom and 2 F fewer is metastable by about 0.2 eV.", "r²SCAN+rVV10": 0.44, "HSE06-D3(BJ)": 0.45, "rev-vdW-DF2": 0.45, "RPBE": 1.13, "ωB97M-V": 0.44}, {"member": "3", "note": "[Al with 2 OiPr] + iPrOH → [Al with 3 OiPr] + HF. With 3 OiPr, the Al atom has moved 3.1 Å from its site, and is already partly removed. OiPr is isopropoxide. By a learned potential, the surface with 3 OiPr on its Al atom and 3 F fewer is metastable by about 0.8 eV.", "r²SCAN+rVV10": 1.14, "HSE06-D3(BJ)": 0.86, "rev-vdW-DF2": 0.79, "RPBE": 0.45, "ωB97M-V": 0.95}], "agreement": {"margin": 0.03, "all methods but RPBE": {"on_each_member's_sign": {"agree": 2, "disagree": 0, "too_close_to_tell": 1}, "on_each_pair's_order": {"agree": 3, "disagree": 0}}, "all methods": {"on_each_member's_sign": {"agree": 2, "disagree": 1}, "on_each_pair's_order": {"agree": 1, "disagree": 2}}, "HSE06-D3(BJ) against r²SCAN+rVV10": {"on_each_member's_sign": {"agree": 3, "disagree": 0}, "on_each_pair's_order": {"agree": 3, "disagree": 0}, "mean_difference": -0.0767, "mean_absolute_difference_as_percent_of_the_mean_size": 19.8, "mean_absolute_difference_in_changes_between_members_as_percent_of_their_mean_size": 26.0}, "rev-vdW-DF2 against r²SCAN+rVV10": {"on_each_member's_sign": {"agree": 2, "disagree": 0, "too_close_to_tell": 1}, "on_each_pair's_order": {"agree": 3, "disagree": 0}, "mean_difference": -0.0933, "mean_absolute_difference_as_percent_of_the_mean_size": 25.1, "mean_absolute_difference_in_changes_between_members_as_percent_of_their_mean_size": 33.3}, "ωB97M-V against r²SCAN+rVV10": {"on_each_member's_sign": {"agree": 3, "disagree": 0}, "on_each_pair's_order": {"agree": 3, "disagree": 0}, "mean_difference": -0.0833, "mean_absolute_difference_as_percent_of_the_mean_size": 15.0, "mean_absolute_difference_in_changes_between_members_as_percent_of_their_mean_size": 15.4}, "RPBE against r²SCAN+rVV10": {"on_each_member's_sign": {"agree": 2, "disagree": 1}, "on_each_pair's_order": {"agree": 1, "disagree": 2}, "mean_difference": 0.287, "mean_absolute_difference_as_percent_of_the_mean_size": 134.1, "mean_absolute_difference_in_changes_between_members_as_percent_of_their_mean_size": 126.0}}}, {"quantity": "the energy for the atom to leave with its ligands, in eV", "methods_and_checks": ["A model of a step in thermal atomic layer etching. Materials and reagents are varied systematically, so this pair needn't be a known or workable etch. Each value is the energy of its equation's right side less the left, so a large positive one is a very unfavourable step. What isn't in square brackets is a gas. Each gas is the one written molecule, though some would condense or form dimers, as those of Al and Ga do strongly. Plane-wave PAW DFT, with no zero-point terms. Learned potentials proposed the structures, r²SCAN+rVV10 converged them, and any other method is a single point on those. RPBE has no dispersion term, so can put a state that dispersion binds, as it does a large adsorbed molecule, far too high. This sort missed our check against the temperatures at which chlorosilanes and TiCl₄ begin to etch fluoride powders, which tests only an order. Over 17 cases, the energy of an atom's whole removal from one flat face in r²SCAN+rVV10 put 28 of 38 like pairs (74%) in the measured order, where the mark was 75% and chance gives 50%. Those cases rest on seven slabs, and no other ligand or sort of surface was tested. With two or more ligands on the atom, one search alone can miss a far lower form. "], "members": [{"member": "1", "note": "[Al with 1 OiPr] → [vacancy] + AlF₂(OiPr). In r²SCAN+rVV10 the vacancy can heal by 0.8 eV.", "r²SCAN+rVV10": 6.32, "HSE06-D3(BJ)": 5.78, "rev-vdW-DF2": 5.3, "RPBE": 3.07, "ωB97M-V": 6.12}, {"member": "2", "note": "[Al with 2 OiPr] → [vacancy] + AlF(OiPr)₂. By a learned potential, the surface with 2 OiPr on its Al atom and 2 F fewer is metastable by about 0.2 eV. In r²SCAN+rVV10 the vacancy can heal by 0.8 eV.", "r²SCAN+rVV10": 6.37, "HSE06-D3(BJ)": 5.79, "rev-vdW-DF2": 5.32, "RPBE": 2.54, "ωB97M-V": 6.15}, {"member": "3", "note": "[Al with 3 OiPr] → [vacancy] + Al(OiPr)₃. With 3 OiPr, the Al atom has moved 3.1 Å from its site, and is already partly removed. By a learned potential, the surface with 3 OiPr on its Al atom and 3 F fewer is metastable by about 0.8 eV. In r²SCAN+rVV10 the vacancy can heal by 0.8 eV.", "r²SCAN+rVV10": 5.76, "HSE06-D3(BJ)": 5.42, "rev-vdW-DF2": 5.03, "RPBE": 2.71, "ωB97M-V": 5.7}], "agreement": {"margin": 0.03, "all methods but RPBE": {"on_each_member's_sign": {"agree": 3, "disagree": 0}, "on_each_pair's_order": {"agree": 2, "disagree": 0, "too_close_to_tell": 1}}, "all methods": {"on_each_member's_sign": {"agree": 3, "disagree": 0}, "on_each_pair's_order": {"agree": 1, "disagree": 2}}, "HSE06-D3(BJ) against r²SCAN+rVV10": {"on_each_member's_sign": {"agree": 3, "disagree": 0}, "on_each_pair's_order": {"agree": 2, "disagree": 0, "too_close_to_tell": 1}, "mean_difference": -0.487, "mean_absolute_difference_as_percent_of_the_mean_size": 7.9, "mean_absolute_difference_in_changes_between_members_as_percent_of_their_mean_size": 39.3}, "rev-vdW-DF2 against r²SCAN+rVV10": {"on_each_member's_sign": {"agree": 3, "disagree": 0}, "on_each_pair's_order": {"agree": 2, "disagree": 0, "too_close_to_tell": 1}, "mean_difference": -0.933, "mean_absolute_difference_as_percent_of_the_mean_size": 15.2, "mean_absolute_difference_in_changes_between_members_as_percent_of_their_mean_size": 52.5}, "ωB97M-V against r²SCAN+rVV10": {"on_each_member's_sign": {"agree": 3, "disagree": 0}, "on_each_pair's_order": {"agree": 2, "disagree": 0, "too_close_to_tell": 1}, "mean_difference": -0.16, "mean_absolute_difference_as_percent_of_the_mean_size": 2.6, "mean_absolute_difference_in_changes_between_members_as_percent_of_their_mean_size": 26.2}, "RPBE against r²SCAN+rVV10": {"on_each_member's_sign": {"agree": 3, "disagree": 0}, "on_each_pair's_order": {"agree": 1, "disagree": 2}, "mean_difference": -3.38, "mean_absolute_difference_as_percent_of_the_mean_size": 54.9, "mean_absolute_difference_in_changes_between_members_as_percent_of_their_mean_size": 127.9}}}, {"quantity": "the energy of the whole removal from this site, in eV", "methods_and_checks": ["A model of a step in thermal atomic layer etching. Materials and reagents are varied systematically, so this pair needn't be a known or workable etch. Each value is the energy of its equation's right side less the left, so a large positive one is a very unfavourable step. What isn't in square brackets is a gas. Each gas is the one written molecule, though some would condense or form dimers, as those of Al and Ga do strongly. Plane-wave PAW DFT, with no zero-point terms. Learned potentials proposed the structures, r²SCAN+rVV10 converged them, and any other method is a single point on those. RPBE has no dispersion term, so can put a state that dispersion binds, as it does a large adsorbed molecule, far too high. This sort missed our check against the temperatures at which chlorosilanes and TiCl₄ begin to etch fluoride powders, which tests only an order. Over 17 cases, the energy of an atom's whole removal from one flat face in r²SCAN+rVV10 put 28 of 38 like pairs (74%) in the measured order, where the mark was 75% and chance gives 50%. Those cases rest on seven slabs, and no other ligand or sort of surface was tested. With two or more ligands on the atom, one search alone can miss a far lower form. "], "members": [{"member": "1", "note": "[surface] + iPrOH → [vacancy] + AlF₂(OiPr) + HF. In r²SCAN+rVV10 the vacancy can heal by 0.8 eV.", "r²SCAN+rVV10": 6.23, "HSE06-D3(BJ)": 5.73, "rev-vdW-DF2": 5.26, "RPBE": 3.85, "ωB97M-V": 5.97}, {"member": "2", "note": "[surface] + 2 iPrOH → [vacancy] + AlF(OiPr)₂ + 2 HF. In r²SCAN+rVV10 the vacancy can heal by 0.8 eV.", "r²SCAN+rVV10": 6.72, "HSE06-D3(BJ)": 6.19, "rev-vdW-DF2": 5.74, "RPBE": 4.45, "ωB97M-V": 6.43}, {"member": "3", "note": "[surface] + 3 iPrOH → [vacancy] + Al(OiPr)₃ + 3 HF. In r²SCAN+rVV10 the vacancy can heal by 0.8 eV.", "r²SCAN+rVV10": 7.25, "HSE06-D3(BJ)": 6.69, "rev-vdW-DF2": 6.24, "RPBE": 5.07, "ωB97M-V": 6.94}], "agreement": {"margin": 0.03, "all methods but RPBE": {"on_each_member's_sign": {"agree": 3, "disagree": 0}, "on_each_pair's_order": {"agree": 3, "disagree": 0}}, "all methods": {"on_each_member's_sign": {"agree": 3, "disagree": 0}, "on_each_pair's_order": {"agree": 3, "disagree": 0}}, "HSE06-D3(BJ) against r²SCAN+rVV10": {"on_each_member's_sign": {"agree": 3, "disagree": 0}, "on_each_pair's_order": {"agree": 3, "disagree": 0}, "mean_difference": -0.53, "mean_absolute_difference_as_percent_of_the_mean_size": 7.9, "mean_absolute_difference_in_changes_between_members_as_percent_of_their_mean_size": 5.9}, "rev-vdW-DF2 against r²SCAN+rVV10": {"on_each_member's_sign": {"agree": 3, "disagree": 0}, "on_each_pair's_order": {"agree": 3, "disagree": 0}, "mean_difference": -0.987, "mean_absolute_difference_as_percent_of_the_mean_size": 14.7, "mean_absolute_difference_in_changes_between_members_as_percent_of_their_mean_size": 3.9}, "ωB97M-V against r²SCAN+rVV10": {"on_each_member's_sign": {"agree": 3, "disagree": 0}, "on_each_pair's_order": {"agree": 3, "disagree": 0}, "mean_difference": -0.287, "mean_absolute_difference_as_percent_of_the_mean_size": 4.3, "mean_absolute_difference_in_changes_between_members_as_percent_of_their_mean_size": 4.9}, "RPBE against r²SCAN+rVV10": {"on_each_member's_sign": {"agree": 3, "disagree": 0}, "on_each_pair's_order": {"agree": 3, "disagree": 0}, "mean_difference": -2.28, "mean_absolute_difference_as_percent_of_the_mean_size": 33.8, "mean_absolute_difference_in_changes_between_members_as_percent_of_their_mean_size": 19.6}}}, {"quantity": "the energy of the whole removal from the bulk crystal, in eV", "methods_and_checks": ["A model of a step in thermal atomic layer etching. Materials and reagents are varied systematically, so this pair needn't be a known or workable etch. Each value is the energy of its equation's right side less the left, so a large positive one is a very unfavourable step. What isn't in square brackets is a gas. Each gas is the one written molecule, though some would condense or form dimers, as those of Al and Ga do strongly. Plane-wave PAW DFT, with no zero-point terms. Learned potentials proposed the structures, r²SCAN+rVV10 converged them, and any other method is a single point on those. RPBE has no dispersion term, so can put a state that dispersion binds, as it does a large adsorbed molecule, far too high. This sort missed our check against the temperatures at which chlorosilanes and TiCl₄ begin to etch fluoride powders, which tests only an order. Over 17 cases, the energy of an atom's whole removal from one flat face in r²SCAN+rVV10 put 28 of 38 like pairs (74%) in the measured order, where the mark was 75% and chance gives 50%. Those cases rest on seven slabs, and no other ligand or sort of surface was tested. With two or more ligands on the atom, one search alone can miss a far lower form. "], "members": [{"member": "1", "note": "[Al's share of the crystal] + iPrOH → AlF₂(OiPr) + HF.", "r²SCAN+rVV10": 3.9, "HSE06-D3(BJ)": 3.57, "rev-vdW-DF2": 3.28, "RPBE": 2.34, "ωB97M-V": 3.7}, {"member": "2", "note": "[Al's share of the crystal] + 2 iPrOH → AlF(OiPr)₂ + 2 HF.", "r²SCAN+rVV10": 4.39, "HSE06-D3(BJ)": 4.03, "rev-vdW-DF2": 3.75, "RPBE": 2.94, "ωB97M-V": 4.17}, {"member": "3", "note": "[Al's share of the crystal] + 3 iPrOH → Al(OiPr)₃ + 3 HF.", "r²SCAN+rVV10": 4.92, "HSE06-D3(BJ)": 4.52, "rev-vdW-DF2": 4.25, "RPBE": 3.57, "ωB97M-V": 4.67}], "agreement": {"margin": 0.03, "all methods but RPBE": {"on_each_member's_sign": {"agree": 3, "disagree": 0}, "on_each_pair's_order": {"agree": 3, "disagree": 0}}, "all methods": {"on_each_member's_sign": {"agree": 3, "disagree": 0}, "on_each_pair's_order": {"agree": 3, "disagree": 0}}, "HSE06-D3(BJ) against r²SCAN+rVV10": {"on_each_member's_sign": {"agree": 3, "disagree": 0}, "on_each_pair's_order": {"agree": 3, "disagree": 0}, "mean_difference": -0.363, "mean_absolute_difference_as_percent_of_the_mean_size": 8.3, "mean_absolute_difference_in_changes_between_members_as_percent_of_their_mean_size": 6.9}, "rev-vdW-DF2 against r²SCAN+rVV10": {"on_each_member's_sign": {"agree": 3, "disagree": 0}, "on_each_pair's_order": {"agree": 3, "disagree": 0}, "mean_difference": -0.643, "mean_absolute_difference_as_percent_of_the_mean_size": 14.6, "mean_absolute_difference_in_changes_between_members_as_percent_of_their_mean_size": 4.9}, "ωB97M-V against r²SCAN+rVV10": {"on_each_member's_sign": {"agree": 3, "disagree": 0}, "on_each_pair's_order": {"agree": 3, "disagree": 0}, "mean_difference": -0.223, "mean_absolute_difference_as_percent_of_the_mean_size": 5.1, "mean_absolute_difference_in_changes_between_members_as_percent_of_their_mean_size": 4.9}, "RPBE against r²SCAN+rVV10": {"on_each_member's_sign": {"agree": 3, "disagree": 0}, "on_each_pair's_order": {"agree": 3, "disagree": 0}, "mean_difference": -1.45, "mean_absolute_difference_as_percent_of_the_mean_size": 33.0, "mean_absolute_difference_in_changes_between_members_as_percent_of_their_mean_size": 20.6}}}]}